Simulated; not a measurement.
{"formula": "Cd(PF6)Cl", "space_group": "P1", "property": "Bader charges", "method": {"name": "r²SCAN+rVV10, with Bader's analysis of the density", "program": "our DFT code", "known_error": "In our tests on over 100 crystals, our DFT code's and VASP's mean charges of an element differed by 0.01 e in the median, and by about 0.3 e at most, in perchlorates, where our DFT code's match a calculation with all the electrons."}, "notes": ["A Bader charge is not an oxidation state: in a salt it's usually smaller, and in an alloy it also counts how the atoms share the space.", "Our own script averages the atoms' charges, and gives any maximum of the density on a bond between two like atoms of a non-metal or metalloid to those atoms.", "The remaining notes are on the crystal's structure and ground state.", "The gap of a halide in r²SCAN+rVV10 is typically 25 to 35% too narrow, by our tests."], "caution": "The crystal's structure or ground state is in some doubt; see the notes after the results.", "structure": {"cell": {"a": 4.54, "b": 5.089, "c": 5.588, "alpha": 94.49, "beta": 90.52, "gamma": 101.19}, "sites": [["Cd", "1a", 0, 0, 0], ["P", "1a", 0.9729, 0.4374, 0.6193], ["Cl", "1a", 0.4851, 0.9274, 0.1506], ["F", "1a", 0.1095, 0.3414, 0.3707], ["F", "1a", 0.1759, 0.7338, 0.6209], ["F", "1a", 0.2421, 0.3411, 0.7693], ["F", "1a", 0.7077, 0.5251, 0.4842], ["F", "1a", 0.777, 0.1363, 0.6422], ["F", "1a", 0.8438, 0.5276, 0.8831]], "relaxed_in": "r²SCAN+rVV10", "starting_structure": "a calculated one from the Alexandria database"}, "values": {"mean_charges_e": {"Cd": 1.41, "P": 3.99, "Cl": -0.53, "F": -0.81}, "mean_basin_volumes_Å3": {"Cd": 16.0, "P": 2.2, "Cl": 28.4, "F": 13.2}}, "ground_state": {"method": "r²SCAN+rVV10", "program": "our DFT code", "energy_above_hull_meV_per_atom": 24, "magnetic_order": "none"}, "notes_on_the_results": {"notes": ["The remaining notes are on the crystal's structure and ground state.", "The crystal's strongest bonds, judged by their lengths, formed layers before its relaxation, and now form a three-dimensional network."]}, "run_times": {"this_property": ["Our DFT code, r²SCAN+rVV10 single point with Bader charges (9 atoms, 300 k-points): 13 s on 16 vCPUs (Intel Xeon)."]}}